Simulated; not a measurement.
{"formula": "C4H6O3", "space_group": "P2_1/c", "property": "spin–orbit splittings at the band edges", "method": {"name": "r²SCAN with spin–orbit coupling", "program": "dft", "known_error": "In our tests on 11 semiconductors with no atom heavier than tellurium, r²SCAN's split-off energies were typically 5% under the measured ones (in Carrier and Wei, arXiv:cond-mat/0403409), while its gaps are usually too narrow, and its spin splittings have had only one test against measurement (Sakano et al., arXiv:1205.3005)."}, "notes": ["The bands, and so the gap, were made self-consistent with spin–orbit coupling, with no atom moved.", "The crystal has an inversion, which with time reversal keeps every level twofold, so no band's spins are split.", "Coordinates of k are in the reciprocal axes of the conventional cell.", "The remaining notes are on the crystal's structure and ground state.", "In a crystal of molecules, the gap in r²SCAN+rVV10 was typically 35 to 45% narrower than by G₀W₀ in our tests."], "caution": "The crystal's structure or ground state is in some doubt; see the notes after the results.", "values": {"r²SCAN_gap_without_the_coupling_eV": 5.08, "r²SCAN_gap_with_the_coupling_eV": 5.08, "valence_top_at": "near k = (0, 0.46, 0)", "conduction_bottom_at": "Γ", "valence_spin_splitting_meV": 0, "valence_spin_splitting_coefficient_α_eV_Å": 0, "conduction_spin_splitting_meV": 0, "conduction_spin_splitting_coefficient_α_eV_Å": 0}, "structure": {"cell": {"a": 8.916, "b": 4.585, "c": 11.504, "beta": 113.88}, "sites": [["C", "4e", 0.1727, 0.0906, 0.1573], ["C", "4e", 0.2615, 0.1599, 0.3951], ["C", "4e", 0.2947, 0.0591, 0.8454], ["C", "4e", 0.3069, 0.1601, 0.2814], ["H", "4e", 0.1143, 0.6326, 0.5053], ["H", "4e", 0.1355, 0.1064, 0.3764], ["H", "4e", 0.191, 0.5798, 0.294], ["H", "4e", 0.3545, 0.0714, 0.4815], ["H", "4e", 0.4107, 0.5487, 0.3976], ["H", "4e", 0.5172, 0.2121, 0.2753], ["O", "4e", 0.0347, 0.1981, 0.1247], ["O", "4e", 0.2124, 0.5969, 0.5884], ["O", "4e", 0.4623, 0.0555, 0.3012]], "relaxed_in": "r²SCAN+rVV10", "starting_structure": "a measured one from the Crystallography Open Database"}, "ground_state": {"method": "r²SCAN+rVV10", "program": "dft", "energy_above_hull_meV_per_atom": 227, "magnetic_order": "none"}, "notes_on_the_results": {"notes": ["Without the coupling, neither edge is a threefold level that lies clear of the other bands, so no split-off energy is given.", "The remaining notes are on the crystal's structure and ground state.", "Its volume ends 7% smaller than in the measured structure from which it began. The calculation leaves out thermal and zero-point expansion.", "Another structure of this formula, a measured one (COD 1513282) in space group P2_1/c too, made of separate C₄H₆O₃ molecules whose atoms are bonded differently, lies 18 meV per atom below the crystal."]}, "run_times": {"this_property": ["r²SCAN single point, 2 runs (52 atoms): 7 s (30 k-points) and 12 s (96 k-points) on 16 vCPUs (AMD EPYC).", "r²SCAN single point with band energies, 3 runs (52 atoms, 30 k-points): from 6 s (bands at 8 k-points) to 27 s (bands at 72 k-points) on 16 vCPUs, summing to 41 s.", "r²SCAN+SOC single point with band energies (52 atoms, 30 k-points, with a search for the band edges over many further k-points): 22 s on 16 vCPUs (AMD EPYC).", "Together these used 22 vCPU-minutes."]}}